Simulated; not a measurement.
{"formula": "CaLaIr4Si4", "space_group": "P4/mmm", "property": "electric field gradients and quadrupole couplings", "method": {"name": "r²SCAN", "program": "our DFT code", "known_error": "In our tests on 74 crystals, 83 quadrupole couplings of various elements lay typically 10% from the measured ones, and within 25% four times in five, though small ones can be far off."}, "notes": ["The gradients are for atoms at rest. Vzz is the tensor's principal value of largest size. A coupling is the size of eQVzz/h, for the isotope's tabulated quadrupole moment Q (Stone, IAEA, INDC(NDS)-0833, 2021). A site's number counts its element's sites in the structure's order. The gradients are calculated with harder PAW data than usual, which can change the gradients at elements other than Ir by about a tenth.", "Spin–orbit coupling is left out, which can move the gradients at and beside Ir. In our tests it moved some heavy elements' by next to nothing, and Bi's in Bi₂Se₃ by over half.", "The gradient at Ir is less sure than the known error says. In our repeats of gradients over 0.3 × 10²¹ V/m² that passed our other checks, our DFT code's and VASP's sizes differed by over a quarter at 17 of 48 sites of Ni and 12 of 44 of Ir, against 4% of all others."], "caution": "Some of these results are doubtful; see the notes after them.", "values": {"sites": {"Ca": {"Vzz_1e21_V_per_m2": -1.73, "asymmetry": 0.0, "isotope": "43Ca", "quadrupole_coupling_size_MHz": 1.7, "highest_NQR_line_MHz": 0.365}, "La": {"Vzz_1e21_V_per_m2": -9.52, "asymmetry": 0.0, "isotope": "139La", "quadrupole_coupling_size_MHz": 47.4, "highest_NQR_line_MHz": 10.2}, "Si1": {"Vzz_1e21_V_per_m2": 2.05, "asymmetry": 0.0}, "Si2": {"Vzz_1e21_V_per_m2": 0.24, "asymmetry": 0.0}}}, "structure": {"cell": {"a": 4.109, "c": 10.166}, "sites": [["Ca", "1a", 0, 0, 0], ["La", "1d", 0.5, 0.5, 0.5], ["Ir", "4i", 0, 0.5, 0.2454], ["Si", "2g", 0, 0, 0.3659], ["Si", "2h", 0.5, 0.5, 0.1218]], "relaxed_in": "r²SCAN", "starting_structure": "a calculated one, made by putting other elements into a structure from the Materials Project or the Crystallography Open Database and relaxing it with the learned potential PET-OMat"}, "ground_state": {"method": "r²SCAN", "program": "our DFT code", "energy_above_hull_meV_per_atom": 4, "magnetic_order": "none"}, "notes_on_the_results": {"notes": ["At Ir, a coarser mesh of k-points changes the gradient by 19%.", "By Löwdin's projections, Ir's d orbitals hold 8.09 electrons, and dxy + dx²−y² − (dxz + dyz)/2 − dz² is −0.17, with z along the axis of Vzz. These counts move charge from anions to cations, so they compare only between sites with like neighbours, and to about 0.03 electron. A positive imbalance makes Vzz more positive, but uneven p orbitals, which aren't counted, often outweigh it.", "At Ca, La, Si1 and Si2, a coarser mesh of k-points may change the gradient by up to a quarter, or by 0.04 × 10²¹ V/m² where it is small."]}, "run_times": {"this_property": ["Our DFT code, r²SCAN single point with electric field gradients, 2 runs (10 atoms, 800 eV cutoff): 42 s (1,152 k-points) and 60 s (2,312 k-points) on 16 vCPUs (AMD EPYC).", "Our DFT code, r²SCAN single point (10 atoms, 576 k-points): 21 s on 4 vCPUs (AMD EPYC).", "Together these used 29 vCPU-minutes."]}}